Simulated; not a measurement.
{"formula": "Mg3Zn4Ga2", "space_group": "C2/m", "property": "relaxed structure and formation energy", "method": {"name": "r²SCAN", "program": "dft", "known_error": "On alloys and other crystals with few anions or none in our tests, it missed measured formation enthalpies by 0.05 eV per atom and volumes by 1.5% on average. Its competing phases and elements may have used any of our builds. Put on one zero, their energies agreed within 0.13 meV per atom in nine of ten, but about one magnetic run in fifty ended in another state."}, "notes": ["A learned potential took the relaxation's first steps, and DFT finished it. No distortion of lower symmetry was looked for, except any that an order of spins or orbitals brings, so the crystal may be unstable against one.", "The hull is built from a list of measured and predicted phases of these elements, in the same method. Most of those were relaxed by a learned potential and then loosely by DFT, which in a few left the potential's cell as it was.", "The states at the Fermi level are averaged over about 0.1 eV.", "A label such as Mg1 counts that element's sites, in the structure's order.", "The formation energy is relative to hcp Mg, hcp Zn and α-Ga.", "Our list of phases has no other structure of this formula, so none was compared."], "structure": {"cell": {"a": 9.643, "b": 4.294, "c": 8.284, "beta": 115.96}, "sites": [["Mg", "2a", 0, 0, 0], ["Mg", "4i", 0.3359, 0, 0.3253], ["Zn", "4i", 0.0777, 0, 0.4129], ["Zn", "4i", 0.2965, 0, 0.9661], ["Ga", "4i", 0.3898, 0, 0.7258]], "relaxed_in": "r²SCAN", "before_relaxation": {"source": "a calculated one from the Alexandria database", "space_group": "C2/m", "cell": {"a": 9.87, "b": 4.319, "c": 8.505, "beta": 118.19}, "sites": [["Mg", "2a", 0, 0, 0], ["Mg", "4i", 0.3371, 0, 0.3238], ["Zn", "4i", 0.0735, 0, 0.4103], ["Zn", "4i", 0.2903, 0, 0.9584], ["Ga", "4i", 0.3866, 0, 0.7241]]}}, "values": {"formation_energy_eV_per_atom": -0.108, "energy_above_hull_meV_per_atom": 52, "cohesive_energy_eV_per_atom": 1.96, "band_gap_eV": 0.0, "states_at_fermi_level_per_eV_per_atom": 0.28, "unenhanced_sommerfeld_coefficient_mJ_per_K2_per_mol_of_atoms": 0.65, "density_g_per_cm3": 5.1, "volume_Å3_per_atom": 17.13, "magnetic_order": "none", "dimensions_of_bonding": 3, "is_polar": false, "nearest_neighbours_Å": {"Zn–Zn": 2.48, "Zn–Ga": 2.52, "Mg–Zn": 2.83}, "neighbours": {"Mg1": "8 Zn (4 at 2.84, 2 at 2.99 and 2 at 3.16 Å), 4 Ga at 2.96 Å and 2 Mg at 3.18 Å", "Mg2": "8 Zn at 2.83 to 3.06 Å, 4 Ga (1 at 2.86, 2 at 2.95 and 1 at 3.13 Å) and 2 Mg at 3.18 and 3.22 Å", "Zn1": "1 Zn at 2.50 Å, 3 Ga (2 at 2.52 and 1 at 2.99 Å) and 6 Mg at 2.88 to 3.16 Å", "Zn2": "2 Zn at 2.48 Å, 2 Ga at 2.52 and 2.98 Å and 6 Mg at 2.83 to 3.06 Å", "Ga": "5 Zn (3 at 2.52, 1 at 2.98 and 1 at 2.99 Å) and 6 Mg at 2.86 to 3.13 Å"}, "lowest_mixture_of_other_formulas": [{"formula": "MgZn2", "space_group": "P6_3/mmc", "share_of_atoms": 0.667, "formation_energy_eV_per_atom": -0.165, "structure_is_from": "the Materials Project"}, {"formula": "MgGa2", "space_group": "P6_3/mmc", "share_of_atoms": 0.333, "formation_energy_eV_per_atom": -0.149, "structure_is_from": "the Materials Project"}], "energy_above_that_mixture_meV_per_atom": 52}, "notes_on_the_results": {"notes": ["No lower state came from starting with parallel spins."]}, "run_times": {"relaxation_and_ground_state": ["The learned potential PET-MAD, first guess at the structure, which DFT may not use (9 atoms): 13 s on 4 vCPUs (AMD EPYC).", "r²SCAN single point, 2 runs (9 atoms): 11 s (240 k-points, light settings) and 22 s (72 k-points, spin-polarised) on 4 vCPUs (AMD EPYC).", "r²SCAN single point, 3 runs (9 atoms): from 7 s to 10 s (both of those: 240 k-points, spin-polarised, light settings) on 16 vCPUs (AMD EPYC), summing to 26 s.", "r²SCAN relaxation, 2 runs (9 atoms, 7 steps): 12 s (240 k-points) and 25 s (576 k-points) on 16 vCPUs (AMD EPYC).", "r²SCAN single point with band energies (9 atoms, 288 k-points, bands at 414 k-points): 14 s on 16 vCPUs (AMD EPYC).", "Together these used 24 vCPU-minutes."]}}